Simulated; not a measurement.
{"formula": "Ni6RuCu", "space_group": "P4/mmm", "property": "magnetic moments under pressure", "method": {"name": "r²SCAN, from cells of slightly less and more volume with the shape and atoms relaxed, at 0 K", "program": "dft", "known_error": "In our tests of r²SCAN on three strongly magnetic metals, the net moment's fall with pressure was within 12% of the measured one in two of them, but three times too small in YFe₂, and in 29 crystals whose d ln m/d ln V was 1 or more, another meta-GGA found no magnetic order in half, and typically differed by a factor of two in the rest."}, "notes": ["The remaining notes are on the crystal's structure and ground state.", "r²SCAN can give a metal moments that are too large, or that the real one lacks, and can choose the wrong order."], "caution": "The crystal's structure or ground state is in some doubt; see the notes after the results.", "values": {"log_moment_slope_with_log_volume": 0.98, "hydrostatic_bulk_modulus_GPa": 213}, "structure": {"cell": {"a": 3.558, "c": 7.046}, "sites": [["Ni", "1a", 0, 0, 0], ["Ni", "1b", 0, 0, 0.5], ["Ni", "4i", 0, 0.5, 0.254], ["Ru", "1c", 0.5, 0.5, 0], ["Cu", "1d", 0.5, 0.5, 0.5]], "relaxed_in": "r²SCAN", "starting_structure": "a calculated one from the Alexandria database"}, "ground_state": {"method": "r²SCAN", "program": "dft", "energy_above_hull_meV_per_atom": 61, "magnetic_order": "ferromagnetic"}, "notes_on_the_results": {"notes": ["With 2% less and more volume (steps of 0.02 in ln V), and the shape and atoms relaxed, in the same magnetic order, the pressure changes by +4.45 and −4.05 GPa, which is a bulk modulus of 213 GPa. Each 1% of volume changes a by 0.36% and c by 0.29%.", "The integral of the spin density's size, which is 0.90 μB per atom, changes by −2.08% when squeezed and by +1.84% when stretched, so d ln m/d ln V is 0.98. The net moment changes by −0.103 and +0.086 μB per formula unit.", "The remaining notes are on the crystal's structure and ground state.", "The ground state leaves out spin–orbit coupling, which is strong on Ru, and can change or remove the moments, and with them the order and any gap."]}, "run_times": {"this_property": ["r²SCAN relaxation in a fixed cell, 5 runs (8 atoms, 968 k-points, spin-polarised): from 9 s (1 step) to 27 s (3 steps) on 16 vCPUs, summing to 89 s."]}}